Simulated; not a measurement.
{"formula": "C20H24N2O6S2", "space_group": "P-1", "property": "Bader charges", "method": {"name": "r²SCAN+rVV10, with Bader's analysis of the density", "program": "our DFT code", "known_error": "In our tests on over 100 crystals, our DFT code's and VASP's mean charges of an element differed by 0.01 e in the median, and by about 0.3 e at most, in perchlorates, where our DFT code's match a calculation with all the electrons."}, "notes": ["Sites are numbered by element in the order of the structure's list, and are given only where an element's atoms differ by 0.05 e or more.", "A Bader charge is not an oxidation state: in a salt it's usually smaller, and in an alloy it also counts how the atoms share the space.", "Our own script averages the atoms' charges, and gives any maximum of the density on a bond between two like atoms of a non-metal or metalloid to those atoms.", "The remaining notes are on the crystal's structure and ground state.", "In a crystal of molecules, the gap in r²SCAN+rVV10 was typically 35 to 45% narrower than by G₀W₀ in our tests."], "values": {"mean_charges_e": {"C": 0.12, "H": 0.09, "O": -1.33, "N": -1.45, "S": 3.13}, "charges_of_unlike_sites_e": {"C1": -0.01, "C2": -0.21, "C3": 0.03, "C4": -0.02, "C5": -0.02, "C6": -0.03, "C7": -0.01, "C8": -0.02, "C9": 0.0, "C10": 1.49, "H1": 0.02, "H2": 0.51, "H3": 0.04, "H4": 0.02, "H5": 0.07, "H6": 0.11, "H7": 0.05, "H8": 0.03, "H9": 0.07, "H10": 0.09, "H11": 0.02, "H12": 0.07, "O1": -1.39, "O2": -1.23, "O3": -1.37}, "mean_basin_volumes_Å3": {"C": 9.8, "H": 6.0, "O": 17.9, "N": 13.6, "S": 5.7}}, "structure": {"cell": {"a": 5.834, "b": 8.524, "c": 9.868, "alpha": 90.05, "beta": 92.14, "gamma": 96.8}, "sites": [["C", "2i", 0.1183, 0.3002, 0.0322], ["C", "2i", 0.1053, 0.8804, 0.179], ["C", "2i", 0.1132, 0.4809, 0.5333], ["C", "2i", 0.1076, 0.7726, 0.9552], ["C", "2i", 0.1216, 0.1869, 0.8067], ["C", "2i", 0.2305, 0.278, 0.912], ["C", "2i", 0.2213, 0.8612, 0.0607], ["C", "2i", 0.236, 0.4024, 0.1434], ["C", "2i", 0.2817, 0.6284, 0.568], ["C", "2i", 0.3344, 0.7261, 0.4434], ["H", "2i", 0.0808, 0.4167, 0.628], ["H", "2i", 0.1446, 0.8952, 0.5204], ["H", "2i", 0.1754, 0.3634, 0.2422], ["H", "2i", 0.196, 0.4026, 0.4678], ["H", "2i", 0.1965, 0.7602, 0.8619], ["H", "2i", 0.2141, 0.1695, 0.7158], ["H", "2i", 0.2012, 0.525, 0.1307], ["H", "2i", 0.2111, 0.6994, 0.6446], ["H", "2i", 0.4062, 0.3319, 0.8999], ["H", "2i", 0.3981, 0.9139, 0.0528], ["H", "2i", 0.4231, 0.402, 0.144], ["H", "2i", 0.4435, 0.5919, 0.609], ["O", "2i", 0.1, 0.1065, 0.3594], ["O", "2i", 0.4379, 0.6828, 0.3478], ["O", "2i", 0.4769, 0.0475, 0.2763], ["N", "2i", 0.2468, 0.8698, 0.4434], ["S", "2i", 0.2457, 0.9926, 0.3127]], "relaxed_in": "r²SCAN+rVV10", "starting_structure": "a measured one from the Crystallography Open Database"}, "ground_state": {"method": "r²SCAN+rVV10", "program": "our DFT code", "energy_above_hull_meV_per_atom": 187, "magnetic_order": "none"}, "notes_on_the_results": {"notes": ["The remaining notes are on the crystal's structure and ground state.", "Its volume ends 8% smaller than in the measured structure from which it began. The calculation leaves out thermal and zero-point expansion."]}, "run_times": {"this_property": ["Our DFT code, r²SCAN+rVV10 single point with Bader charges (54 atoms, 84 k-points): 40 s on 16 vCPUs (AMD EPYC)."]}}